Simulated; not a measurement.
{"material": "amorphous As₃₆Ga₂₈Se₃₆", "nominal_atomic_percent": {"As": 36.0, "Ga": 28.0, "Se": 36.0}, "how_its_cells_were_made": "A learned potential (a NEP) cooled 6 melts of about 100 atoms (starting temperature 1200 K) at 0.7 K/ps, under 0.3 GPa, and another, PET-MAD, annealed them. VASP, in r²SCAN+rVV10 without spin, then relaxed each glass's atoms and volume at 0 K. The melts were cooled under a load, which was chosen to bring six trial glasses near their measured densities. So fast a quench leaves more disorder than a real glass has, and the composition may really crystallise or unmix.", "cell": "Number 6 of 6. One cell's values scatter about the glass's.", "atoms_in_the_cell": {"As": 36, "Ga": 28, "Se": 36}, "structure": {"method": "A learned potential's quench, last relaxed in r²SCAN+rVV10 by our DFT code.", "cubic_cell_side_angstrom": 13.755, "positions_angstrom": {"As": [[7.56, 5.61, 12.12], [2.94, 10.6, 0.95], [12.57, 5.92, 8.38], [10.8, 3.41, 11.86], [9.23, 5.23, 8.91], [10.06, 2.74, 4.71], [8.16, 8.97, 10.09], [1.71, 11.21, 12.68], [2.17, 12.34, 2.46], [9.5, 4.83, 13.47], [7.89, 3.84, 5.12], [6.81, 1.85, 4.13], [7.82, 4.59, 2.71], [6.32, 10.93, 8.02], [9.98, 8.81, 13.27], [6.28, 7.47, 9.47], [12.81, 7.56, 6.5], [13.29, 10.24, 8.45], [8.78, 2.22, 11.13], [9.27, 6.85, 10.83], [5.01, 8.83, 7.78], [11.45, 4.37, 5.84], [0.18, 9.36, 13.26], [10.49, 9.55, 1.81], [5.61, 11.55, 4.54], [13.42, 7.05, 10.37], [11.9, 8.9, 9.9], [4.88, 12.49, 6.68], [7.87, 10.1, 6.29], [10.71, 6.68, 5.49], [10.08, 3.7, 2.45], [9.2, 8.62, 7.81], [11.06, 6.66, 12.71], [7.69, 6.65, 7.56], [7.4, 4.06, 10.2], [11.85, 9.99, 12.13]], "Ga": [[0.71, 4.41, 8.38], [8.87, 11.45, 1.2], [12.09, 12.19, 9.09], [4.38, 1.22, 9.62], [4.87, 3.14, 3.49], [0.53, 0.73, 9.68], [2.03, 7.5, 9.94], [13.67, 4.25, 4.82], [13.22, 13.1, 5.96], [12.83, 10.14, 1.56], [11.36, 13.13, 12.93], [2.25, 4.7, 1.47], [8.28, 0.23, 9.45], [9.41, 1.79, 1.1], [1.3, 1.06, 2.52], [3.82, 1.65, 0.04], [11.37, 13.09, 3.24], [4.36, 13.09, 3.08], [3.39, 3.16, 6.08], [2.28, 4.01, 11.23], [6.2, 0.78, 6.29], [2.01, 10.92, 4.39], [9.26, 12.09, 6.82], [10.54, 7.28, 3.07], [1.66, 7.35, 13.44], [0.44, 7.38, 3.1], [5.19, 11.36, 0.25], [3.43, 10.02, 11.37]], "Se": [[4.14, 5.0, 4.83], [6.84, 10.39, 1.68], [4.3, 2.77, 11.59], [1.51, 1.26, 0.09], [0.5, 3.52, 2.6], [5.09, 2.57, 7.71], [9.21, 12.22, 12.69], [8.25, 6.92, 2.48], [2.61, 13.42, 9.53], [5.63, 10.69, 11.77], [12.5, 0.58, 7.93], [1.03, 5.01, 13.08], [12.69, 12.57, 1.22], [9.66, 11.94, 9.29], [3.5, 7.59, 11.95], [0.23, 2.99, 10.38], [11.55, 1.79, 13.55], [7.63, 1.91, 13.18], [5.44, 0.06, 0.96], [1.08, 2.84, 6.58], [6.17, 13.62, 10.4], [11.26, 11.7, 5.3], [13.69, 9.62, 3.78], [13.02, 0.91, 4.07], [8.57, 0.75, 7.1], [13.05, 12.93, 11.21], [2.86, 5.3, 9.17], [12.44, 6.43, 1.8], [4.06, 9.69, 4.52], [2.91, 9.56, 8.92], [1.49, 12.06, 6.4], [9.12, 13.53, 2.58], [0.94, 6.43, 5.29], [3.24, 1.33, 4.16], [2.57, 7.07, 1.97], [4.46, 3.79, 1.18]]}}, "density": {"method": "The volume that VASP's r²SCAN+rVV10 gave after the learned potential's quench.", "known_error": "It was about 4% under the measured density in 32 chalcogenide glasses and films.", "g_per_cm3": 4.78}, "thermal_conductivity": {"method": "Calculated by the harmonic theory of Allen and Feldman, in r²SCAN+rVV10 without spin, by our plane-wave PAW DFT code. That relaxed the cell's atoms again at its volume, to 0.003 eV/Å, and found its force constants by perturbation theory, at 420 eV and Γ. They were interpolated to 4×4×4 wavevectors. The long-ranged forces of the Born charges are left out in this cell, where the filled and empty levels at that k-point, which may be a defect's, lie within 0.5 eV, and the levels there are smeared by 0.05 eV. A mode's diffusivity sums its couplings to the others by the heat flux, and we gave that sum's delta function a Gaussian's standard deviation of 0.52 meV, which is four spacings of the lower half of the modes. The modes have Bose–Einstein statistics, and the structure is frozen at every temperature. Anharmonicity, the long free paths of sound waves, any electrons' heat and a film's interfaces are left out.", "known_error": "It usually reads low, and it failed its check on changes. For about 35 chalcogenide glasses and films at room temperature, it gave a median of about 0.75 of the measured value, and 0.6 to 1.15 for eight in ten. Most bulk selenides read about 0.7, as did Ge₂Sb₂Te₅, the best-measured film, while one laboratory's films and two Te-rich glasses mostly read high. It followed the changes among bulk Ge–Ga–Se glasses, but among like tellurides it did worse than assuming none. Other temperatures are unchecked, and many such glasses soften or crystallise below 600 K.", "at_300_k_w_per_m_k": 0.21, "along_x_y_and_z_at_300_k_w_per_m_k": [0.18, 0.218, 0.232], "by_temperature_w_per_m_k": {"100 K": 0.18, "150 K": 0.196, "200 K": 0.204, "250 K": 0.208, "300 K": 0.21, "400 K": 0.212, "500 K": 0.213, "600 K": 0.214}}, "run_times": ["r²SCAN+rVV10 relaxation, perturbation theory and Allen–Feldman sums in our DFT code (100 atoms): 3,203 s on 16 vCPUs (AMD EPYC)."]}